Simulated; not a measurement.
{"formula": "PtSn4", "space_group": "Ccce", "property": "orbital make-up of the electronic states", "method": {"name": "r²SCAN, with Löwdin's projections of the states", "program": "our DFT code", "known_error": "In our tests on 61 crystals, our DFT code and VASP agreed within 0.05 eV on a centre and 1 point on a share nine times in ten, but another choice of orbitals often changes a share by 10 to 60% of itself, and typically moves a centre by 0.1 eV, or by 0.3 for an early metal's d and 0.7 for a metal's p."}, "notes": ["Our DFT code projects the states on free atoms' orbitals, made orthogonal by Löwdin's method, and our own script averages over energy, so counts and shares are approximate.", "A shell's centre is the mean energy of the middle 80% of its filled states, over all its element's atoms, and its marks are the means around their 10% and 90% points. Its count includes its share of the bonds, so a formally empty shell has one too.", "Energies are from the Fermi level, and states are counted down to −12 eV, or −17 for Sn 5s and Sn 5p. A shell may have gaps between its marks, so its centre is a mean and needn't be a level. Weight in a distant band can pull a mark far out, and the centre too.", "Densities of states are of both spins, and are converged to about 5%, except beside narrow peaks and in dips. Those at the Fermi level are averaged over about 0.1 eV, so beside a steep edge they take in its tail.", "The rest of the states lies in shells that aren't named, such as most elements' outer s, or in no orbital, as between the atoms. Most metals' empty p shells aren't projected on, so their neighbours' counts and shares take in part of that weight.", "These states are calculated without spin–orbit coupling, which would split Pt 5d and Sn 5p.", "The remaining notes are on the crystal's structure and ground state.", "r²SCAN puts grey tin, the reference for Sn, about 0.1 eV per atom too far below white tin, the metal (against the real difference in Mehl et al., arXiv:2010.07168). So a metal's formation energy can be about 0.1 eV too high for each Sn atom, as our fit to measured intermetallics also finds, with a wide scatter. That changes its energy above the hull only where elemental Sn is a competing phase."], "structure": {"origin_choice": 2, "cell": {"a": 6.465, "b": 11.516, "c": 6.433}, "sites": [["Pt", "4a", 0, 0.25, 0.25], ["Sn", "16i", 0.1679, 0.1241, 0.5848]], "relaxed_in": "r²SCAN", "starting_structure": "a measured one from the Crystallography Open Database"}, "values": {"filled_shells": {"Pt 5d": {"electrons_per_atom": 9.0, "centre_eV": -4.02, "lower_mark_eV": -5.9, "upper_mark_eV": -2.4}, "Sn 5s": {"electrons_per_atom": 1.6, "centre_eV": -7.05, "lower_mark_eV": -10.3, "upper_mark_eV": -2.1}, "Sn 5p": {"electrons_per_atom": 2.4, "centre_eV": -3.57, "lower_mark_eV": -8.6, "upper_mark_eV": -0.7}}, "states_at_the_fermi_level_per_eV_per_atom": 0.29, "mean_states_per_eV_per_atom_in_ranges_from_the_fermi_level": {"−1.5 to 0 eV": 0.41, "−0.3 to 0 eV": 0.31, "0 to 0.3 eV": 0.3, "0 to 1.5 eV": 0.37}, "shares_at_the_fermi_level_percent": {"Sn 5p": 65, "Sn 5s": 20, "Pt 5d": 11, "the rest": 4}, "states_at_the_fermi_level_per_eV_per_atom_of_its_element": {"Pt 5d": 0.16, "Sn 5s": 0.07, "Sn 5p": 0.23}}, "ground_state": {"method": "r²SCAN", "program": "our DFT code", "energy_above_hull_meV_per_atom": 43, "magnetic_order": "none"}, "notes_on_the_results": {"notes": ["Within 1.5 eV of the Fermi level the density of states, per eV and atom and averaged over about 0.1 eV, is highest (0.48) at −0.95 eV. Within 1.5 eV of the Fermi level it is lowest (0.26) at −0.05 eV."]}, "run_times": {"this_property": ["Our DFT code, r²SCAN single point with density of states (10 atoms, 294 k-points, 1,440-point k-mesh for the density of states): 30 s on 16 vCPUs (AMD EPYC)."]}}